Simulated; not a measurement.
{"formula": "Mg3FeAl12Si4O24(BO3)4", "space_group": "Pm", "property": "relaxed structure and formation energy", "method": {"name": "r²SCAN+U (U = 2.5 eV on Fe)", "program": "dft", "known_error": "On oxides and halides with a U in our tests, it missed measured formation enthalpies by 0.03 eV per atom and volumes by 1% on average. Its competing phases and elements may have used any of our builds. Put on one zero, their energies agreed within 0.13 meV per atom in nine of ten, but about one magnetic run in fifty ended in another state."}, "notes": ["A learned potential took the relaxation's first steps, and DFT finished it. No distortion of lower symmetry was looked for, except any that an order of spins or orbitals brings, so the crystal may be unstable against one.", "The hull is built from a list of measured and predicted phases of these elements, in the same method. Most of those were relaxed by a learned potential and then loosely by DFT, which in a few left the potential's cell as it was.", "The energies of the metals with a U, and of O₂, F₂ and Cl₂, each have a shift that is fitted to measured formation enthalpies.", "A label such as Mg1 counts that element's sites, in the structure's order.", "Our list of phases has no other structure of this formula, so none was compared.", "The relaxed crystal is itself among the listed phases, one from the Materials Project.", "Its gap is called direct or indirect in the zone of the magnetic cell, which is twice as large as the crystal's primitive cell and folds its bands.", "In our tests on oxides, the gap in r²SCAN with a U missed measured ones by 0.5 eV on average, and was about as often too wide as too narrow.", "r²SCAN+U can choose the wrong magnetic order, or give one to a crystal that really has none."], "caution": "Some of these results are doubtful; see the notes after them.", "structure": {"cell": {"a": 10.348, "b": 5.759, "c": 11.003, "beta": 90.19}, "sites": [["Mg", "1a", 0.0004, 0, -0.0007], ["Mg", "1a", 0.3147, 0, 0.5004], ["Mg", "1b", 0.4995, 0.5, 0.9381], ["Fe", "1b", 0.8077, 0.5, 0.4364], ["Al", "1a", 0.1339, 0, 0.7716], ["Al", "1a", 0.1821, 0, 0.2712], ["Al", "1b", 0.6344, 0.5, 0.1651], ["Al", "1b", 0.6811, 0.5, 0.6694], ["Al", "2c", 0.4085, 0.2498, 0.2195], ["Al", "2c", 0.4069, 0.2499, 0.7199], ["Al", "2c", 0.909, 0.2499, 0.2171], ["Al", "2c", 0.9075, 0.2497, 0.7191], ["Si", "1a", 0.3415, 0, 0.9564], ["Si", "1a", 0.975, 0, 0.4552], ["Si", "1b", 0.4709, 0.5, 0.4833], ["Si", "1b", 0.8414, 0.5, 0.9817], ["B", "1a", 0.6576, 0, 0.2197], ["B", "1a", 0.6582, 0, 0.7205], ["B", "1b", 0.1562, 0.5, 0.7187], ["B", "1b", 0.1598, 0.5, 0.2177], ["O", "1a", 0.0276, 0, 0.195], ["O", "1a", 0.1335, 0, 0.4308], ["O", "1a", 0.183, 0, 0.9312], ["O", "1a", 0.2887, 0, 0.6975], ["O", "1a", 0.3618, 0, 0.3197], ["O", "1a", 0.3826, 0, 0.0995], ["O", "1a", 0.5282, 0, 0.7164], ["O", "1a", 0.7874, 0, 0.215], ["O", "1a", 0.9327, 0, 0.5979], ["O", "1a", 0.9548, 0, 0.8186], ["O", "1b", 0.03, 0.5, 0.2198], ["O", "1b", 0.2861, 0.5, 0.723], ["O", "1b", 0.4334, 0.5, 0.3396], ["O", "1b", 0.4551, 0.5, 0.1192], ["O", "1b", 0.5256, 0.5, 0.7425], ["O", "1b", 0.629, 0.5, 0.5105], ["O", "1b", 0.6827, 0.5, 0.0057], ["O", "1b", 0.7908, 0.5, 0.2361], ["O", "1b", 0.8602, 0.5, 0.6215], ["O", "1b", 0.8821, 0.5, 0.839], ["O", "2c", 0.0882, 0.295, 0.7177], ["O", "2c", 0.228, 0.2951, 0.2177], ["O", "2c", 0.4, 0.2276, 0.8905], ["O", "2c", 0.413, 0.2724, 0.5491], ["O", "2c", 0.5893, 0.2051, 0.2207], ["O", "2c", 0.7265, 0.2045, 0.7214], ["O", "2c", 0.9004, 0.2715, 0.0467], ["O", "2c", 0.9184, 0.228, 0.3873]], "relaxed_in": "r²SCAN+U (U = 2.5 eV on Fe)", "before_relaxation": {"source": "a calculated one from the Materials Project", "space_group": "Pm", "cell": {"a": 10.438, "b": 5.827, "c": 11.124, "beta": 90.03}, "sites": [["Mg", "1a", 0, 0, 0], ["Mg", "1a", 0.3154, 0, 0.5002], ["Mg", "1b", 0.5, 0.5, 0.9382], ["Fe", "1b", 0.8148, 0.5, 0.4374], ["Al", "1a", 0.1342, 0, 0.7714], ["Al", "1a", 0.1813, 0, 0.2711], ["Al", "1b", 0.6337, 0.5, 0.167], ["Al", "1b", 0.6811, 0.5, 0.667], ["Al", "2c", 0.4077, 0.25, 0.2192], ["Al", "2c", 0.4077, 0.2501, 0.7192], ["Al", "2c", 0.9076, 0.2501, 0.2184], ["Al", "2c", 0.9076, 0.2499, 0.7198], ["Si", "1a", 0.3416, 0, 0.9554], ["Si", "1a", 0.9748, 0, 0.4563], ["Si", "1b", 0.4726, 0.5, 0.4829], ["Si", "1b", 0.8414, 0.5, 0.9831], ["B", "1a", 0.6565, 0, 0.2195], ["B", "1a", 0.6586, 0, 0.7194], ["B", "1b", 0.1566, 0.5, 0.7189], ["B", "1b", 0.1586, 0.5, 0.2189], ["O", "1a", 0.026, 0, 0.1968], ["O", "1a", 0.1327, 0, 0.4308], ["O", "1a", 0.1828, 0, 0.9308], ["O", "1a", 0.2891, 0, 0.6968], ["O", "1a", 0.3604, 0, 0.319], ["O", "1a", 0.3812, 0, 0.099], ["O", "1a", 0.5291, 0, 0.7157], ["O", "1a", 0.7862, 0, 0.2158], ["O", "1a", 0.9338, 0, 0.5991], ["O", "1a", 0.9547, 0, 0.8189], ["O", "1b", 0.0291, 0.5, 0.2229], ["O", "1b", 0.286, 0.5, 0.7227], ["O", "1b", 0.4338, 0.5, 0.3392], ["O", "1b", 0.4546, 0.5, 0.1194], ["O", "1b", 0.526, 0.5, 0.7418], ["O", "1b", 0.6301, 0.5, 0.5096], ["O", "1b", 0.6828, 0.5, 0.0076], ["O", "1b", 0.7896, 0.5, 0.2388], ["O", "1b", 0.8611, 0.5, 0.6223], ["O", "1b", 0.8813, 0.5, 0.8399], ["O", "2c", 0.0884, 0.2956, 0.7181], ["O", "2c", 0.2267, 0.2957, 0.2182], ["O", "2c", 0.4005, 0.2277, 0.8901], ["O", "2c", 0.4143, 0.272, 0.5483], ["O", "2c", 0.5884, 0.2042, 0.2202], ["O", "2c", 0.7268, 0.2041, 0.7201], ["O", "2c", 0.9007, 0.2722, 0.0482], ["O", "2c", 0.9155, 0.2249, 0.3889]]}}, "values": {"formation_energy_eV_per_atom": -3.167, "energy_above_hull_meV_per_atom": 0, "band_gap_eV": 3.33, "gap_is_direct": true, "least_direct_gap_eV": 3.33, "density_g_per_cm3": 3.0, "volume_Å3_per_atom": 10.93, "magnetic_order": "antiferromagnetic", "kind_of_order_is_decided_in_this_method": true, "net_moment_μB_per_formula_unit": 0.0, "dimensions_of_bonding": 3, "is_polar": true, "nearest_neighbours_Å": {"B–O": 1.34, "Si–O": 1.61, "Al–O": 1.8, "Mg–O": 1.94, "Fe–O": 2.01}, "neighbours": {"Mg1, Mg2 and Mg3": "5 O at 1.94 to 2.19 Å [distorted MgO₅ trigonal bipyramid]", "Fe": "5 O at 2.01 to 2.21 Å [distorted FeO₅ trigonal bipyramid]", "Al1, Al2, Al3 and Al4": "5 O at 1.80 to 1.93 Å", "Al5, Al6, Al7 and Al8": "6 O at 1.86 to 1.98 Å [AlO₆ octahedron, angles 78 to 102°]", "Si1, Si2, Si3 and Si4": "4 O at 1.61 to 1.66 Å [SiO₄ tetrahedron, angles 106 to 115°]", "B1, B2, B3 and B4": "3 O at 1.34 to 1.38 Å", "O1, O4, O10, O14 and O15": "3 Al at 1.80 to 1.93 Å and 1 Mg at 2.04 to 2.19 Å", "O2, O3, O17, O23, O24 and O27": "1 Si at 1.61 to 1.66 Å, 1 Al at 1.83 to 1.89 Å and 1 Mg at 1.94 to 2.04 Å", "O5": "3 Al (2 at 1.88 and 1 at 1.93 Å) and 1 Mg at 2.05 Å", "O6, O9, O13 and O20": "1 Si at 1.63 Å and 2 Al at 1.97 to 1.98 Å", "O7, O8, O11, O12, O21, O22, O25 and O26": "1 B at 1.34 to 1.38 Å and 2 Al at 1.86 to 1.91 Å", "O16 and O28": "1 Si at 1.62 to 1.66 Å, 1 Al at 1.83 to 1.88 Å and 1 Fe at 2.01 to 2.02 Å", "O18 and O19": "3 Al at 1.80 to 1.93 Å and 1 Fe at 2.11 to 2.21 Å"}, "shortest_distances_of_other_pairs_Å": {"Al–Al": 2.8, "Mg–Al": 2.86, "Fe–Al": 2.88, "Al–Si": 2.95, "Mg–Si": 3.31, "Fe–Si": 3.37}, "lowest_mixture_of_other_formulas": [{"formula": "MgAl3SiO6(BO3)", "space_group": "Pnma", "share_of_atoms": 0.75, "formation_energy_eV_per_atom": -3.226, "structure_is_from": "the Materials Project"}, {"formula": "FeAl3SiO6(BO3)", "space_group": "Pnma", "share_of_atoms": 0.25, "formation_energy_eV_per_atom": -2.993, "structure_is_from": "the Materials Project"}], "energy_above_that_mixture_meV_per_atom": 0}, "notes_on_the_results": {"notes": ["Through its 5 O, each Mg shares edges with 3 Al, and corners with 3 Al and 3 Si. Through its 5 O, Fe shares edges with 3 Al, and corners with 3 Al and 3 Si. Through its 5 to 6 O, each Al shares edges with 0 to 2 Mg, 0 to 1 Fe and 2 to 4 Al, and corners with 0 to 2 Mg, 0 to 1 Fe, 0 to 2 Al (Al–O–Al 121 to 122°), 1 to 2 Si and 2 B. Through their 4 O, Si1 and Si4 each share corners with 3 Mg and 5 Al. Through its 4 O, Si2 shares corners with 1 Mg, 2 Fe and 5 Al. Through its 4 O, Si3 shares corners with 2 Mg, 1 Fe and 5 Al. Through its 3 O, each B shares corners with 6 Al.", "The formation energy is relative to hcp Mg, Fe's fitted energy, fcc Al, diamond Si, α-rhombohedral B and O₂'s fitted energy.", "Occupations of the d shells' natural orbitals, out of 1 for each spin, with U = 2.5 eV on Fe: Fe, majority 1.00 × 3, 0.99 × 2 and minority 0.99, 0.10, 0.08, 0.06, 0.02.", "The electrons with a U may settle in several states, and this is the lowest that a search found in this cell."]}, "run_times": {"relaxation_and_ground_state": ["The learned potential PET-OMat, first guess at the structure, which DFT may not use (60 atoms): 31 s on 4 vCPUs (AMD EPYC).", "r²SCAN+U single point, 21 runs: from 12 s (60 atoms, 16 k-points, light settings) to 2.8 min (120 atoms, 32 k-points, spin-polarised) on 16 vCPUs (AMD EPYC), summing to 14 min.", "r²SCAN+U search for the lowest filling of the orbitals (60 atoms, 4 k-points, spin-polarised, light settings): 12 min on 4 vCPUs (AMD EPYC).", "r²SCAN+U search for the lowest filling of the orbitals (120 atoms, 2 k-points, spin-polarised, light settings): 46 s on 16 vCPUs (AMD EPYC).", "r²SCAN+U relaxation (60 atoms, 16 k-points, spin-polarised, 5 steps): 39 s on 16 vCPUs (AMD EPYC).", "r²SCAN+U single point (60 atoms, 18 k-points, spin-polarised): 2.1 min on 16 vCPUs (AMD EPYC).", "r²SCAN+U single point with band energies, 2 runs (120 atoms, 32 k-points, spin-polarised): 2.9 min (bands at 10 k-points) and 4.7 min (bands at 36 k-points) on 16 vCPUs (AMD EPYC).", "Together these used 7.6 vCPU-hours."]}}